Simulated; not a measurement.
{"formula": "SrCaF4", "space_group": "R-3m", "property": "band gap", "method": {"name": "HSE06, without phonons or spin–orbit coupling, but for the values that name the coupling", "program": "dft"}, "notes": ["Coordinates of k are in the reciprocal axes of the conventional cell."], "values": {"band_gap_eV": 9.04, "gap_type": "indirect", "valence_top_at": "zone-boundary point k = (0, 0.5, 1)", "conduction_bottom_at": "Γ", "least_direct_gap_eV": 9.24, "least_direct_gap_at": "Γ", "band_gap_with_spin_orbit_eV": 9.04}, "structure": {"cell": {"a": 3.979, "c": 19.408}, "sites": [["Sr", "3a", 0, 0, 0], ["Ca", "3b", 0, 0, 0.5], ["F", "6c", 0, 0, 0.1292], ["F", "6c", 0, 0, 0.3794]], "relaxed_in": "r²SCAN", "starting_structure": "a calculated one from the Alexandria database"}, "ground_state": {"method": "r²SCAN", "program": "dft", "energy_above_hull_meV_per_atom": 15, "band_gap_eV": 7.62, "magnetic_order": "none"}, "notes_on_the_results": {"notes": ["Spin–orbit coupling doesn't change the gap in r²SCAN on this structure, and so is taken not to change HSE06's."], "on_the_method": {"known_error": "In our tests on 19 halides to which it gave over 6 eV, HSE06 was 2 eV narrower than the measured gap on average."}}, "run_times": {"this_property": ["HSE06 single point with band energies (6 atoms, 64 k-points, bands at 3 k-points): 8 s on 16 vCPUs (AMD EPYC).", "r²SCAN+SOC single point with band energies (6 atoms, 108 k-points, with a search for the band edges over many further k-points): 7 s on 16 vCPUs (AMD EPYC).", "Together these used 4.0 vCPU-minutes.", "Of these, the runs added for a study of the band edges with spin–orbit coupling (methods run: r²SCAN+SOC) used 1.9 vCPU-minutes.", "A calculation may also rest on runs that weren't added for it."]}}